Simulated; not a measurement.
{"formula": "CsPtIO6", "space_group": "P312", "property": "electric field gradients and quadrupole couplings", "method": {"name": "r²SCAN", "program": "dft", "known_error": "In our tests on 74 crystals, 83 quadrupole couplings of various elements lay typically 10% from the measured ones, and within 25% four times in five, though small ones can be far off."}, "notes": ["The gradients are for atoms at rest. Vzz is the tensor's principal value of largest size. A coupling is the size of eQVzz/h, for the isotope's tabulated quadrupole moment Q (Stone, IAEA, INDC(NDS)-0833, 2021).", "Spin–orbit coupling is left out, which can move the gradients at and beside Pt and I. In our tests it moved some heavy elements' by next to nothing, and Bi's in Bi₂Se₃ by over half.", "The remaining notes are on the crystal's structure and ground state.", "In our tests on compounds of Rh, Ir, Pd, Pt or Au with oxygen or a halogen, the gap in r²SCAN was typically 30 to 50% narrower than HSE06's, which may itself be too wide.", "With spin–orbit coupling a gap in r²SCAN is usually too narrow, so it needn't be nearer the real one than the gap without."], "structure": {"cell": {"a": 5.193, "c": 6.858}, "sites": [["Cs", "1a", 0, 0, 0], ["Pt", "1d", "1/3", "2/3", 0.5], ["I", "1f", "2/3", "1/3", 0.5], ["O", "6l", 0.3764, 0.0146, 0.656]], "relaxed_in": "r²SCAN", "starting_structure": "a calculated one from the Open Quantum Materials Database"}, "values": {"sites": {"Cs": {"Vzz_1e21_V_per_m2": -16.8, "asymmetry": 0.0, "isotope": "133Cs", "quadrupole_coupling_size_MHz": 1.4, "highest_NQR_line_MHz": 0.299}, "Pt": {"Vzz_1e21_V_per_m2": null}, "I": {"Vzz_1e21_V_per_m2": 8.16, "asymmetry": 0.0, "Vzz_axis": "along c", "isotope": "127I", "quadrupole_coupling_size_MHz": 136, "highest_NQR_line_MHz": 40.7}, "O": {"Vzz_1e21_V_per_m2": -15.0, "asymmetry": 0.73, "isotope": "17O", "quadrupole_coupling_size_MHz": 9.28, "highest_NQR_line_MHz": 2.57}}}, "ground_state": {"method": "r²SCAN", "program": "dft", "energy_above_hull_meV_per_atom": 3, "magnetic_order": "none"}, "notes_on_the_results": {"notes": ["In 10²¹ V/m², Vzz comes out as +3.61 (asymmetry 0.00) at Pt. That isn't given as a value, since it's what is left of large parts that cancel, on which our codes have disagreed.", "By Löwdin's projections, I's p orbital along the axis of Vzz holds 0.82 electrons, and the two across it 0.85 each on average. These counts move charge from anions to cations, so they compare only between sites with like neighbours, and to about 0.03 electron. In our tests an imbalance of under 0.2 electron followed the gradient poorly."]}, "run_times": {"this_property": ["r²SCAN single point with electric field gradients (9 atoms, 294 k-points): 10 s on 4 vCPUs (Intel Xeon).", "r²SCAN single point (9 atoms, 294 k-points): 22 s on 4 vCPUs (Intel Xeon).", "Together these used 2.1 vCPU-minutes."]}}